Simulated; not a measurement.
{"formula": "Zn2Sn3O8", "space_group": "C2/m", "property": "lattice thermal conductivity", "of": {"temperature_K": 600}, "method": {"name": "the phonons' Boltzmann equation with three-phonon, four-phonon and isotope scattering, and wave-like tunnelling between branches, on forces from r²SCAN", "program": "The DFT code, phono3py 4.13 and FourPhonon 1.3, with our own scripts for the force constants", "known_error": "In our test of r²SCAN near 300 K on 44 crystals that are bonded in three dimensions, it lay typically 13% above single crystals' measured values and 50% above polycrystals', and one in ten was off by a factor of 2."}, "notes": ["The crystal is taken as perfectly ordered, and any mixing of its elements on one kind of site, as in a solid solution, would usually lower the conductivity, and greatly if their masses differ widely.", "The conductivity is a mean over directions, for the perfect lattice as it is at 0 K, whether or not that survives to this temperature.", "The force constants were fitted to the forces in 108 randomly displaced supercells, with Born charges found by perturbation theory with r²SCAN.", "The strongest bonds set the cubic forces' share, which says little of a loosely held atom.", "The carriers' medians are weighted by the heat that each mode carries, and that of the free path needn't be the product of the other two. These medians follow whichever modes still carry the heat, so more scattering can raise them.", "The carriers' speed along a direction is only its part that way, and the figures that name no direction are of the mean.", "Branches are counted from the lowest at each wavevector.", "The phonons' mesh has 630 wavevectors, and a listed mode's share of the heat is that of all its equivalent wavevectors together. The modes nearest Γ also stand for the longer waves that the mesh misses, so their shares, and those of the lowest frequencies, depend on the mesh.", "Tunnelling between branches is in the conductivity, and is left out of the shares of the heat and of the medians.", "The grains' walls are taken to scatter every phonon. The values by axis within one grain have the bulk crystal's tunnelling.", "An element's sites are numbered in the order in which the structure lists them.", "Wavevectors q are in the reciprocal axes of the conventional cell.", "The values leave out spin–orbit coupling.", "The remaining notes are on the crystal's structure and ground state.", "The gap of an oxide of Zn, Cd, In or tetravalent Sn in r²SCAN is often half the real one."], "structure": {"cell": {"a": 10.149, "b": 6.315, "c": 5.4, "beta": 111.95}, "sites": [["Zn", "4i", 0.3298, 0, 0.8698], ["Sn", "2a", 0, 0, 0], ["Sn", "4h", 0, 0.262, 0.5], ["O", "4i", 0.115, 0, 0.7416], ["O", "4i", 0.3823, 0, 0.2626], ["O", "8j", 0.1106, 0.2366, 0.2538]], "relaxed_in": "r²SCAN", "starting_structure": "a calculated one from the Alexandria database"}, "values": {"conductivity_W_per_m_K": 8.4, "conductivity_by_axis_W_per_m_K": {"a": 5.5, "b": 9.7, "c": 11}, "principal_conductivities_W_per_m_K": [4.7, 9.7, 11], "isotopically_pure_conductivity_W_per_m_K": 8.5, "conductivity_in_100_nm_grains_W_per_m_K": 4.9, "conductivity_by_axis_within_one_100_nm_grain_W_per_m_K": {"a": 3.0, "b": 5.9, "c": 6.3}, "frequency_below_which_heat_is_carried_in_100_nm_grains_cm-1": {"50%": 72, "90%": 193}, "percent_of_heat_by_the_lowest_three_branches_in_100_nm_grains": 68, "lattice_thermal_diffusivity_mm2_per_s": 2.7, "isochoric_heat_capacity_MJ_per_m3_K": 3.11, "heat_carriers": {"median_free_path_nm": 68, "median_speed_km_per_s": 3.2, "median_lifetime_ps": 18, "percent_of_heat_capacity_that_carries_half_the_heat": 0.52}, "heat_carriers_along_the_best_direction": {"median_speed_km_per_s": 2.7, "median_lifetime_ps": 18, "percent_of_heat_capacity_that_carries_half_the_heat": 0.33}, "heat_carriers_along_the_worst_direction": {"median_speed_km_per_s": 2.0, "median_lifetime_ps": 33, "percent_of_heat_capacity_that_carries_half_the_heat": 0.15}, "frequency_below_which_heat_is_carried_cm-1": {"50%": 57, "90%": 134}, "percent_of_heat_by_frequency_cm-1": {"0 to 50": 41, "50 to 75": 30, "75 to 100": 9, "100 to 125": 8, "125 to 150": 3, "150 to 175": 2, "175 to 200": 2, "200 to 225": 1, "over 225": 4}, "percent_of_heat_by_branch": {"1": 23, "2": 33, "3": 25, "4": 3, "5": 6, "6": 1, "7 to 39": 10}, "modes_that_carry_the_most_heat": [{"branch": 3, "at": "q = (0, 0, 1/9)", "equivalent_wavevectors": 2, "frequency_cm-1": 48, "speed_km_per_s": 6.5, "lifetime_ps": 50, "percent_of_heat": 3.9}, {"branch": 3, "at": "q = (0, 1/7, 0)", "equivalent_wavevectors": 2, "frequency_cm-1": 52, "speed_km_per_s": 6.8, "lifetime_ps": 29, "percent_of_heat": 2.7}, {"branch": 2, "at": "q = (0, 1/7, 0)", "equivalent_wavevectors": 2, "frequency_cm-1": 29, "speed_km_per_s": 3.9, "lifetime_ps": 82, "percent_of_heat": 2.5}, {"branch": 3, "at": "q = (0, 1/7, 1/9)", "equivalent_wavevectors": 4, "frequency_cm-1": 69, "speed_km_per_s": 6.5, "lifetime_ps": 18, "percent_of_heat": 2.5}, {"branch": 3, "at": "q = (1/5, 1/7, 0)", "equivalent_wavevectors": 4, "frequency_cm-1": 57, "speed_km_per_s": 6.0, "lifetime_ps": 19, "percent_of_heat": 2.3}, {"branch": 2, "at": "q = (0, 1/7, 1/9)", "equivalent_wavevectors": 4, "frequency_cm-1": 40, "speed_km_per_s": 3.6, "lifetime_ps": 53, "percent_of_heat": 2.3}, {"branch": 3, "at": "q = (1/5, 0, −1/9)", "equivalent_wavevectors": 2, "frequency_cm-1": 48, "speed_km_per_s": 6.2, "lifetime_ps": 31, "percent_of_heat": 2.2}, {"branch": 2, "at": "q = (1/5, 1/7, 0)", "equivalent_wavevectors": 4, "frequency_cm-1": 33, "speed_km_per_s": 3.6, "lifetime_ps": 50, "percent_of_heat": 2.2}], "heat_capacity_weighted_anharmonic_linewidth_percent_of_frequency": 2.8, "cubic_forces_at_classical_thermal_displacements_percent_of_harmonic": 22, "four_phonon_percent_of_heat_carrying_phonons_scattering": 10, "tunnelling_percent_of_conductivity": 5}, "ground_state": {"method": "r²SCAN", "program": "dft", "energy_above_hull_meV_per_atom": 84, "magnetic_order": "none"}, "notes_on_the_results": {"notes": ["The direction of the lowest principal value lies 1° from the normal to b and c.", "The conductivity would be 11% higher without four-phonon scattering, and 1% lower in the relaxation-time approximation.", "Our own correction for the longest sound waves, which phono3py's mesh samples poorly, gives 16% of the conductivity.", "Tunnelling isn't calculated again for the mean values without four-phonon scattering, with one isotope of each element and in grains, but is held at 0.42 W/(m K).", "By the fitted force constants, the lowest optical mode at Γ is 82 cm⁻¹, with 75% of its kinetic energy on Sn (75% on Sn2) and 16% on Zn; and the lowest mode of the waves that double the cell, at the zone-boundary point q = (1, 0, 0), is 50 cm⁻¹, moving the atoms mostly along c, with 60% of its kinetic energy on Sn (39% on Sn2 and 20% on Sn1), 21% on Zn and 19% on O (12% on O3).", "A separate calculation of its harmonic spectrum, by frozen waves, found no imaginary mode at its own wavevectors."]}, "run_times": {"this_property": ["Drawing of randomly displaced supercells: 2 s on 4 vCPUs (Intel Xeon).", "r²SCAN single point, 96 runs: from 9 s (52 atoms, 9 k-points) to 26 s (65 atoms, 16 k-points) on 16 vCPUs (AMD EPYC), summing to 22 min.", "r²SCAN single point, 16 runs: from 20 s (39 atoms, 9 k-points) to 29 s (52 atoms, 2×2×2 k-mesh) on 4 vCPUs (AMD EPYC), summing to 6.5 min.", "r²SCAN DFPT permittivity and Born charges with their ground state (13 atoms, 105 k-points, further k-points of its own for the field's response): 52 s on 16 vCPUs (AMD EPYC).", "phono3py and FourPhonon, phonon Boltzmann transport with three-phonon scattering and randomly sampled four-phonon processes, after a fit of force constants to given forces (13 atoms, 630 three-phonon q-points): 6.7 min on 16 vCPUs (Intel Xeon).", "Together these used 8.2 vCPU-hours."]}}